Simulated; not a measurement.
{"formula": "Co3Al3Si", "space_group": "R-3m", "property": "shifts of the vibrations at Γ with pressure", "method": {"name": "harmonic modes at Γ, from force constants by displacements in r²SCAN, in cells with 2% less and more volume, with the shape and atoms relaxed, in the same magnetic order", "program": "The DFT code, with our own scripts for the modes and their slopes", "known_error": "In our only test on a metal, Sb, the slope was nearly twice the measured one, while in 14 insulators without moments, half of 62 measured slopes, all under 10 cm⁻¹ per GPa, were met within 0.4."}, "notes": ["A Grüneisen parameter is −d ln ν/d ln V, and a slope is that times the frequency over the bulk modulus, both at zero pressure and 0 K.", "In our tests, two codes' Grüneisen parameters differed by up to 0.15 for lines above 170 cm⁻¹, and mostly by up to 0.4 for those from 90 to 150, and none under 90 was compared. For a line near 90 cm⁻¹ that pressure softens fast, they were −5.9 and −4.4.", "In our tests on 20 non-magnetic metals in r²SCAN, 1.5 times the k-points along each axis changed the highest line's Grüneisen parameter by 3% or less in 18, and by 10 and 14% in the other two.", "The k-points can move a metal's low modes far: in our tests a denser mesh raised one by half in one metal, and made a large imaginary one real in another.", "The remaining notes are on the crystal's structure and ground state.", "r²SCAN puts the magnetic metals Cr, Fe and Co too low in energy beside many of their compounds, so one that has been made can seem unstable, most of all where that element is among its competing phases.", "r²SCAN can give a metal moments that are too large, or that the real one lacks, and can choose the wrong order."], "caution": "Some of these results are doubtful; see the notes after them.", "structure": {"cell": {"a": 7.826, "c": 4.91}, "sites": [["Co", "9d", 0.5, 0, 0.5], ["Al", "9e", 0.5, 0, 0], ["Si", "3a", 0, 0, 0]], "relaxed_in": "r²SCAN", "starting_structure": "a calculated one from the Alexandria database"}, "values": {"highest_mode_slope_cm-1_per_GPa": 4.4, "highest_mode_gruneisen_parameter": 1.71, "least_gruneisen_parameter_of_modes_from_50_cm-1": -0.6, "modes": [{"frequency_cm-1": 104, "symmetry": "A2u", "allowed_in": "infrared", "gruneisen_parameter": -0.6, "slope_cm-1_per_GPa": -0.3, "kinetic_energy_and_motion": "Al 78%"}, {"frequency_cm-1": 186, "symmetry": "Eu", "allowed_in": "infrared", "gruneisen_parameter": 1.4, "slope_cm-1_per_GPa": 1.5, "kinetic_energy_and_motion": "Co 61%, Al 35%"}, {"frequency_cm-1": 190, "symmetry": "A2u", "allowed_in": "infrared", "gruneisen_parameter": 1.1, "slope_cm-1_per_GPa": 1.2, "kinetic_energy_and_motion": "Si 68%, Co 27%"}, {"frequency_cm-1": 213, "symmetry": "Eu", "allowed_in": "infrared", "gruneisen_parameter": 1.09, "slope_cm-1_per_GPa": 1.4, "kinetic_energy_and_motion": "Co 72%, Al 27%"}, {"frequency_cm-1": 214, "symmetry": "A2u", "allowed_in": "infrared", "gruneisen_parameter": 2.56, "slope_cm-1_per_GPa": 3.2, "kinetic_energy_and_motion": "Co 69%, Al 20%; stretches Co–Si"}, {"frequency_cm-1": 216, "symmetry": "A1u", "allowed_in": "neither Raman nor infrared", "gruneisen_parameter": 1.44, "slope_cm-1_per_GPa": 1.8, "kinetic_energy_and_motion": "Co 81%, Al 19%"}, {"frequency_cm-1": 269, "symmetry": "Eu", "allowed_in": "infrared", "gruneisen_parameter": 1.87, "slope_cm-1_per_GPa": 2.9, "kinetic_energy_and_motion": "Co 57%, Al 42%"}, {"frequency_cm-1": 299, "symmetry": "Eu", "allowed_in": "infrared", "gruneisen_parameter": 1.96, "slope_cm-1_per_GPa": 3.4, "kinetic_energy_and_motion": "Si 60%, Al 37%; stretches Co–Si"}, {"frequency_cm-1": 371, "symmetry": "Eu", "allowed_in": "infrared", "gruneisen_parameter": 1.99, "slope_cm-1_per_GPa": 4.3, "kinetic_energy_and_motion": "Al 55%, Co 23%, Si 21%; stretches Co–Si"}, {"frequency_cm-1": 373, "symmetry": "A2u", "allowed_in": "infrared", "gruneisen_parameter": 1.97, "slope_cm-1_per_GPa": 4.3, "kinetic_energy_and_motion": "Al 69%, Co 30%"}, {"frequency_cm-1": 415, "symmetry": "Eu", "allowed_in": "infrared", "gruneisen_parameter": 1.81, "slope_cm-1_per_GPa": 4.4, "kinetic_energy_and_motion": "Al 76%, Co 22%"}, {"frequency_cm-1": 445, "symmetry": "A1u", "allowed_in": "neither Raman nor infrared", "gruneisen_parameter": 1.71, "slope_cm-1_per_GPa": 4.4, "kinetic_energy_and_motion": "Al 81%, Co 19%"}], "bulk_modulus_GPa": 172, "percent_change_of_axes_for_1_percent_of_volume": {"a": 0.32, "c": 0.37}}, "ground_state": {"method": "r²SCAN", "program": "dft", "energy_above_hull_meV_per_atom": 93, "magnetic_order": "ferromagnetic"}, "notes_on_the_results": {"notes": ["If it's really a metal, free electrons largely hide the infrared lines.", "A separate calculation of its harmonic spectrum, by frozen waves, found no imaginary mode at its own wavevectors."]}, "run_times": {"this_property": ["r²SCAN relaxation in a fixed cell, 5 runs (7 atoms, 10×10×10 k-mesh, spin-polarised, 1 step): 8 to 11 s each on 16 vCPUs (AMD EPYC), summing to 48 s.", "r²SCAN finite-difference Γ-point phonons with their ground state, 3 runs (7 atoms, 10×10×10 k-mesh, spin-polarised): 2.9 to 5.2 min each on 16 vCPUs (Intel Xeon), summing to 12 min.", "Together these used 3.3 vCPU-hours."]}}